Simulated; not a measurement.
{"formula": "La3RhIn3Pb2", "space_group": "P-62m", "property": "orbital make-up of the electronic states", "method": {"name": "r²SCAN, with Löwdin's projections of the states", "program": "our DFT code", "known_error": "In our tests on 61 crystals, our DFT code and VASP agreed within 0.05 eV on a centre and 1 point on a share nine times in ten, but another choice of orbitals often changes a share by 10 to 60% of itself, and typically moves a centre by 0.1 eV, or by 0.3 for an early metal's d and 0.7 for a metal's p."}, "notes": ["Our DFT code projects the states on free atoms' orbitals, made orthogonal by Löwdin's method, and our own script averages over energy, so counts and shares are approximate.", "A shell's centre is the mean energy of the middle 80% of its filled states, over all its element's atoms, and its marks are the means around their 10% and 90% points. Its count includes its share of the bonds, so a formally empty shell has one too.", "Energies are from the Fermi level, and states are counted down to −12 eV, or −17 for La 5d, In 5s, In 5p, Pb 6s and Pb 6p. A shell may have gaps between its marks, so its centre is a mean and needn't be a level. Weight in a distant band can pull a mark far out, and the centre too.", "Densities of states are of both spins, and are converged to about 5%, except beside narrow peaks and in dips. Those at the Fermi level are averaged over about 0.1 eV, so beside a steep edge they take in its tail.", "The rest of the states lies in shells that aren't named, such as most elements' outer s, or in no orbital, as between the atoms. Most metals' empty p shells aren't projected on, so their neighbours' counts and shares take in part of that weight.", "The d shell of La is wide enough to take in part of the neighbours' states, so its weight in the filled states and at the Fermi level can be too high.", "The f shell of La is empty in the free atom, so its count is mixed in from other states, and its weight in the filled states and at the Fermi level depends much on the projection.", "These states are calculated without spin–orbit coupling, which would split In 5p and Pb 6p."], "values": {"filled_shells": {"La 5d": {"electrons_per_atom": 2.1, "centre_eV": -2.11, "lower_mark_eV": -6.6, "upper_mark_eV": -0.4}, "La 4f": {"electrons_per_atom": 0.1, "centre_eV": -1.63, "lower_mark_eV": -4.0, "upper_mark_eV": -0.4}, "Rh 4d": {"electrons_per_atom": 8.3, "centre_eV": -2.35, "lower_mark_eV": -3.4, "upper_mark_eV": -1.4}, "In 5s": {"electrons_per_atom": 1.1, "centre_eV": -5.7, "lower_mark_eV": -8.2, "upper_mark_eV": -2.1}, "In 5p": {"electrons_per_atom": 2.0, "centre_eV": -2.72, "lower_mark_eV": -7.3, "upper_mark_eV": -0.7}, "Pb 6s": {"electrons_per_atom": 1.4, "centre_eV": -8.98, "lower_mark_eV": -9.6, "upper_mark_eV": -5.8}, "Pb 6p": {"electrons_per_atom": 2.7, "centre_eV": -2.18, "lower_mark_eV": -4.9, "upper_mark_eV": -0.9}}, "states_at_the_fermi_level_per_eV_per_atom": 0.45, "mean_states_per_eV_per_atom_in_ranges_from_the_fermi_level": {"−1.5 to 0 eV": 0.55, "−0.3 to 0 eV": 0.33, "0 to 0.3 eV": 0.47, "0 to 1.5 eV": 0.76}, "shares_at_the_fermi_level_percent": {"La 5d": 44, "In 5p": 16, "Rh 4d": 16, "In 5s": 7, "Pb 6p": 6, "La 4f": 4, "Pb 6s": 2, "the rest": 4}, "states_at_the_fermi_level_per_eV_per_atom_of_its_element": {"La 5d": 0.6, "La 4f": 0.06, "Rh 4d": 0.65, "In 5s": 0.093, "In 5p": 0.22, "Pb 6s": 0.048, "Pb 6p": 0.13}}, "structure": {"cell": {"a": 7.869, "c": 4.643}, "sites": [["La", "3f", 0.3844, 0, 0], ["Rh", "1a", 0, 0, 0], ["In", "3g", 0.7762, 0, 0.5], ["Pb", "2d", "1/3", "2/3", 0.5]], "relaxed_in": "r²SCAN", "starting_structure": "a calculated one from the Alexandria database"}, "ground_state": {"method": "r²SCAN", "program": "our DFT code", "energy_above_hull_meV_per_atom": 0, "magnetic_order": "none"}, "notes_on_the_results": {"notes": ["Within 1.5 eV of the Fermi level the density of states, per eV and atom and averaged over about 0.1 eV, is highest (1.56) at the upper end of that range. Within 1.5 eV of the Fermi level it is lowest (0.22) at −0.25 eV."]}, "run_times": {"this_property": ["Our DFT code, r²SCAN single point with density of states (9 atoms, 200 k-points, 1,400-point k-mesh for the density of states): 42 s on 16 vCPUs (Intel Xeon)."]}}